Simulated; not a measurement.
{"formula": "BaNb2O3(PO4)2", "space_group": "R-3m", "property": "elastic stiffness", "method": {"name": "r²SCAN, from the stresses under strains of about 1% with the atoms relaxed, at 0 K", "program": "dft", "known_error": "In our tests of r²SCAN on semiconductors and insulators without moments, the bulk modulus was typically 6% from the measured one (167 crystals), and the shear modulus 4%, mostly too high (57)."}, "notes": ["The constants are the independent ones, in Voigt's notation, with x along a and y in the plane of a and b.", "The first three moduli are a polycrystal's, as Hill's means of Reuss's and Voigt's bounds, and they give the sound speeds and the Debye temperature. The hydrostatic bulk modulus is a single crystal's, in the limit of zero pressure. The minimum conductivity is Cahill's estimate of what vibrations alone would carry in the same solid fully disordered, at high temperature, and isn't the crystal's.", "An elastically stable crystal can still have unstable vibrations.", "The remaining notes are on the crystal's structure and ground state.", "The gap in r²SCAN is typically 20 to 30% too narrow, by our tests."], "values": {"bulk_modulus_GPa": 86.0, "shear_modulus_GPa": 52.7, "young_modulus_GPa": 131, "poisson_ratio": 0.25, "elastically_stable": true, "elastic_constants_GPa": {"C11": 205, "C12": 76.0, "C13": 43.0, "C33": 101, "C44": 49.4, "C14": 16.6}, "density_g_per_cm3": 3.95, "hydrostatic_bulk_modulus_GPa": 79.4, "bulk_modulus_bounds_GPa": [79.4, 92.7], "shear_modulus_bounds_GPa": [49.6, 55.8], "universal_anisotropy_index": 0.8, "bulk_over_shear_modulus": 1.63, "young_moduli_along_x_y_z_GPa": [158, 158, 88.0], "linear_compressibilities_along_x_y_z_per_TPa": [2.36, 2.36, 7.88], "longitudinal_sound_speed_km_per_s": 6.29, "transverse_sound_speed_km_per_s": 3.65, "mean_sound_speed_km_per_s": 4.05, "debye_temperature_K": 492, "minimum_lattice_thermal_conductivity_W_per_m_K": 1.3}, "structure": {"cell": {"a": 5.296, "c": 29.096}, "sites": [["Ba", "3a", 0, 0, 0], ["Nb", "6c", 0, 0, 0.129], ["P", "6c", 0, 0, 0.3994], ["O", "6c", 0, 0, 0.3477], ["O", "9d", 0.5, 0, 0.5], ["O", "18h", 0.1585, 0.8415, 0.582]], "relaxed_in": "r²SCAN", "starting_structure": "a calculated one, made by putting other elements into a structure from the Materials Project or the Crystallography Open Database and relaxing it with the learned potential PET-OMat"}, "ground_state": {"method": "r²SCAN", "program": "dft", "energy_above_hull_meV_per_atom": 4, "magnetic_order": "none"}, "run_times": {"this_property": ["r²SCAN relaxation in a fixed cell for the elastic constants, 5 runs (16 atoms, 100 k-points): from 5 s (2 steps) to 18 s (7 steps) on 16 vCPUs (AMD EPYC), summing to 68 s."]}}